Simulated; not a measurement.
{"formula": "ZnFe2O4", "space_group": "Fd-3m", "property": "the electronic and static permittivities, Born charges and optical vibrations at Γ", "method": {"name": "the dielectric response, starting from the crystal as relaxed in r²SCAN+U (U = 2.5 eV on Fe)", "program": "our DFT code", "run_in": "r²SCAN+U, with HSE06's ε∞", "as_run": ["Our DFT code calculated the vibrations at Γ and the Born charges in r²SCAN+U, from the forces and the Berry phases with atoms moved, for the relaxed crystal, in its magnetic order and averaged over that order's domains. Perturbation theory here doesn't take that functional with spin, so the electronic permittivity is HSE06's, on the same structure. In our tests HSE06's electronic permittivity was 5% below the measured one in MnO, and 7 to 25% below PBEsol+U's in four oxides."], "by_quantity": ["birefringence: HSE06, on the structure from r²SCAN+U, of the electrons alone, at long wavelengths; in size", "electronic permittivity: HSE06, on the structure from r²SCAN+U", "refractive index: HSE06, on the structure from r²SCAN+U, of the electrons alone, at long wavelengths"], "in_general": "Perturbation theory gives the electronic permittivity and, except in most magnets, the Born charges. Where it can't take the ground state's functional, another stands in. Harmonic vibrations give the ions' part. Against measurements, r²SCAN's electronic permittivity was typically 5% off (HSE06's 2%), at worst 31% high or 66% low, and the top frequency 3%. Across 120 crystals, r²SCAN's static permittivity was typically 4% off below 20, and 21% above. Our DFT code gives the electrons' response and force constants. A repeat uses VASP. Our own scripts take slopes where runs give only forces or Berry phases, impose symmetry and sum rules, find the modes, and apply Gonze and Lee's formulas."}, "notes": ["Our DFT code calculated the vibrations at Γ and the Born charges in r²SCAN+U, from the forces and the Berry phases with atoms moved, for the relaxed crystal, in its magnetic order and averaged over that order's domains. Perturbation theory here doesn't take that functional with spin, so the electronic permittivity is HSE06's, on the same structure. In our tests HSE06's electronic permittivity was 5% below the measured one in MnO, and 7 to 25% below PBEsol+U's in four oxides."], "structure": {"origin_choice": 2, "cell": {"a": 8.449}, "sites": [["Zn", "8a", 0.125, 0.125, 0.125], ["Fe", "16d", 0.5, 0.5, 0.5], ["O", "32e", 0.26, 0.26, 0.26]], "relaxed_in": "r²SCAN+U (U = 2.5 eV on Fe)", "starting_structure": "a measured one from the Crystallography Open Database"}, "values": {"electronic_permittivity": "4.76 (in HSE06, on the structure from r²SCAN+U)", "static_permittivity": 15.2, "refractive_index": "2.181 (in HSE06, on the structure from r²SCAN+U)", "birefringence": "0 (in HSE06, on the structure from r²SCAN+U)", "lowest_optical_vibration_at_Γ_in_cm⁻¹": "125 (in r²SCAN+U)", "highest_vibration_at_Γ_without_the_longitudinal_shift_in_cm⁻¹": "662 (in r²SCAN+U)", "highest_vibration_at_Γ_with_the_longitudinal_shift_in_cm⁻¹": 662}, "notes_on_the_results": {"notes": ["Electronic permittivity ε∞, with the ions held: 4.76. Well below the gap and above the vibrations, the mean gives a refractive index of 2.181.", "Born charges in e, as means over directions: Zn +2.40, Fe +3.45 (principal values +2.81, +2.81 and +4.74), O −2.33.", "Static permittivity, with the ions free and the cell held: 15.2. Of the 10.4 that the ions add to the mean, 5.94 comes from the vibration at 319 cm⁻¹ (kinetic energy 56% Fe, 30% O and 14% Zn) and 3.75 from that at 357 cm⁻¹ (49% O and 47% Fe). The lowest vibration that adds 0.1 or more is at 168 cm⁻¹ (53% Zn, 37% Fe and 10% O), and adds 0.16. The polar vibrations' mean frequency, weighted by what each adds and taken over inverse squares, is 330 cm⁻¹.", "Optical vibrations at Γ, without the longitudinal shift, in cm⁻¹: 125 (×3), 168* (×3), 176 (×3), 217 (×2), 319* (×3), 331 (×3), 357* (×3), 357 (×2), 370 (×3), 419, 448 (×3), 484 (×2), 523* (×3), 573 (×3), 638, 662. Those marked * are infrared-active. The lowest one's kinetic energy is 92% Fe, and the highest one's 100% O. With the field that a long polar wave brings, the polar vibrations reach 641 cm⁻¹ at most, so the highest frequency is still the 662 of one that isn't polar.", "For comparison, the crystal was relaxed again and calculated wholly in PBEsol, with a U of 3.5 eV on Fe. Its volume there is 0.4% smaller. That gives a mean electronic permittivity of 6.33 and a static one of 18.0, with the lowest vibration at 116 cm⁻¹."]}, "run_times": {"this_calculation": ["Our DFT code, r²SCAN+U finite-difference Γ-point phonons with their ground state (28 atoms, 64 k-points, spin-polarised): 16 min on 16 vCPUs (Intel Xeon).", "Our DFT code, r²SCAN+U single point with Berry-phase polarisation, 17 runs (28 atoms, 100 k-points, spin-polarised): 86 s to 6.3 min each on 16 vCPUs, summing to 51 min.", "Our DFT code, HSE06 single point (28 atoms, 3×3×3 k-mesh, spin-polarised): 2.2 min on 16 vCPUs (AMD EPYC).", "Our DFT code, HSE06 DFPT permittivity and Born charges with their ground state (28 atoms, 3×3×3 k-mesh, 144-point k-mesh for the field's response in a reduced basis, 2×2×2 k-mesh for the exact exchange in that response, spin-polarised): 1.8 h on 32 vCPUs (Intel Xeon).", "Our DFT code, PBEsol+U single point (28 atoms, 36 k-points, spin-polarised): 45 s on 4 vCPUs (Intel Xeon).", "Our DFT code, PBEsol+U single point (28 atoms, 150 k-points, spin-polarised): 73 s on 16 vCPUs (Intel Xeon).", "Our DFT code, PBEsol+U relaxation (28 atoms, 36 k-points, spin-polarised, 4 steps): 45 s on 16 vCPUs (Intel Xeon).", "Our DFT code, PBEsol+U single point with band energies, 2 runs (28 atoms, 150 k-points, spin-polarised): 2.1 min (bands at 33 k-points) and 3.2 min (bands at 65 k-points) on 16 vCPUs (Intel Xeon).", "Our DFT code, PBEsol+U DFPT Γ-point phonons, permittivity and Born charges with their ground state (28 atoms, 72 k-points, 144-point k-mesh for the field's response in a reduced basis, spin-polarised): 18 min on 32 vCPUs (AMD EPYC).", "Together these used 87 vCPU-hours."]}}